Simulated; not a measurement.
{"formula": "Co21GaHfB6", "space_group": "Fm-3m", "property": "random alloy", "of": {"alloy": "Co21(Ga1-xHfx)2B6", "x": 0.5}, "method": {"name": "r²SCAN on a special quasirandom cell of 116 atoms, at 0 K and without the entropy of mixing", "program": "The DFT code, and icet 4.0 for the arrangement", "known_error": "We have no test on such alloys, and in our tests on eight alloys of two metals, the mixing energy missed the measured or fitted one by 17 meV per atom on average, and by 48 in Cu–Au."}, "notes": ["In our tests two codes' mixing energies differed by up to 1.3 meV per atom, which here would be 0.08 eV in the interaction parameter.", "In our tests on metals, r²SCAN made strong magnets' moments 14% too large on average, and gave moments to many that have no magnetic order, which can also shift a mixing energy.", "The cell holds only 4 Ga atoms, so it is a rough stand-in for a random alloy.", "The distances are means over each shared site's 4 nearest atoms.", "r²SCAN puts the magnetic metals Cr, Fe and Co too low in energy beside many of their compounds, so one that has been made can seem unstable, most of all where that element is among its competing phases. In our tests, the formation energies of CoSb, Co₂P, Zr₂Co, HfCo₂, FeGe, FeSi and Cr₃Si lay about 0.1 to 0.2 eV per atom above measured ones, but those of Pt's alloys with Cr or Fe (CrPt₃, FePt, FePt₃ and Fe₃Pt) lay about as far below."], "structure": {"cell": {"a": 10.462}, "sites": [["Co", "4a", 0, 0, 0], ["Co", "32f", 0.384, 0.384, 0.384], ["Co", "48h", 0, 0.1713, 0.1713], [{"Ga": 0.5, "Hf": 0.5}, "8c", 0.25, 0.25, 0.25], ["B", "24e", 0.2743, 0, 0]], "relaxed_in": "r²SCAN", "starting_structure": "one between the relaxed Co21Ga2B6 and Hf2Co21B6, both begun in the structure of Co21Ga2B6, which is a calculated one from the Materials Project"}, "values": {"mixing_energy_meV_per_atom": -0.3, "interaction_parameter_eV_per_shared_site": -0.02, "formation_energy_eV_per_atom": -0.165, "net_spin_moment_μB_per_atom": 0.93, "mean_sizes_of_spin_moments_in_atomic_spheres_μB": {"Co": 1.41, "Hf": 0.17, "B": 0.09}, "density_g_per_cm3": 8.99, "volume_Å3_per_atom": 9.87, "volume_above_vegards_law_percent": 0.1, "mean_nearest_neighbour_distances_Å": {"Co–Ga": 2.38, "Co–Hf": 2.48}}, "ground_state": {"method": "r²SCAN", "program": "dft", "energy_above_hull_meV_per_atom": 38}, "notes_on_the_results": {"notes": ["Among measured and predicted phases the hull is of Co, CoB (Pnma), HfB2 (P6/mmm) and CoGa (Pm-3m), and lies 38 meV per atom below the end members in this structure, from which the mixing energy is taken.", "The mixing energy takes the end members on the cell's own k-points, and would be −0.2 meV per atom with them on their usual meshes. In our tests on small cells of metals, the k-points left errors of up to 4 meV per atom in the mixing energy.", "The cell's spins were started in the ferromagnetic order that was found for Hf2Co21B6, but any on Ga as they lie in Co21Ga2B6. No other start was tried, so a lower state may exist, and a real alloy's spins may be disordered. The mixing energy is taken from each end member's own lowest state, which for Co21Ga2B6 is ferromagnetic.", "The structure is the supercell's average, in Co21Ga2B6's symmetry, and the atoms lie up to 0.07 Å from its sites. A learned potential took the relaxation's first steps, and DFT finished it.", "The formation energy is relative to ferromagnetic fcc Co (lower in r²SCAN than its usual form), α-Ga, hcp Hf and α-rhombohedral B."]}, "run_times": {"this_property": ["r²SCAN single point, 9 runs: from 13 s (29 atoms, 3×3×3 k-mesh, spin-polarised) to 3.9 min (29 atoms, 6×6×6 k-mesh, spin-polarised, light settings) on 4 vCPUs, summing to 14 min.", "r²SCAN relaxation, 4 runs (29 atoms, 5×5×5 k-mesh, spin-polarised): from 15 s to 45 s (both of those: 7 steps) on 16 vCPUs (AMD EPYC), summing to 1.8 min.", "r²SCAN single point, with its SCF unconverged, 5 runs (29 atoms, 6×6×6 k-mesh, spin-polarised, light settings): 5.1 to 46 min each on 4 vCPUs, summing to 88 min.", "r²SCAN single point, with its SCF unconverged (29 atoms, 6×6×6 k-mesh, spin-polarised, light settings): 12 min on 16 vCPUs (AMD EPYC).", "r²SCAN single point, 2 runs (29 atoms, 6×6×6 k-mesh, spin-polarised, light settings): 2.9 to 3.2 min each on 16 vCPUs (AMD EPYC).", "r²SCAN single point, 2 runs (29 atoms, 6×6×6 k-mesh, spin-polarised, light settings): 2.9 to 4.5 min each on 32 vCPUs.", "r²SCAN single point, 2 runs (29 atoms, 6×6×6 k-mesh, spin-polarised, light settings): 2.0 to 6.6 min each on one H100 GPU.", "r²SCAN single point with band energies (29 atoms, 7×7×7 k-mesh, bands at 47 k-points, spin-polarised): 80 s on 4 vCPUs (AMD EPYC 9R45).", "The learned potential PET-OMat, first guess at the structure, which DFT may not use (29 atoms): 12 s on 4 vCPUs (AMD EPYC).", "r²SCAN single point, 2 runs (29 atoms): 27 s (6×6×6 k-mesh, light settings) and 35 s (3×3×3 k-mesh, spin-polarised) on 4 vCPUs (Intel Xeon).", "r²SCAN single point, 15 runs (spin-polarised): from 10 s to 3.9 min (both of those: 29 atoms, 6×6×6 k-mesh, light settings) on 16 vCPUs, summing to 14 min.", "r²SCAN single point (116 atoms, 100 k-points, spin-polarised): 28 min on 32 vCPUs (Intel Xeon).", "r²SCAN relaxation, 3 runs (29 atoms, spin-polarised): from 30 s (7×7×7 k-mesh, 7 steps) to 55 s (5×5×5 k-mesh, 9 steps) on 16 vCPUs, summing to 2.2 min.", "r²SCAN relaxation (116 atoms, 45 k-points, spin-polarised, 6 steps): 18 min on 32 vCPUs (Intel Xeon).", "r²SCAN single point with band energies (29 atoms, 7×7×7 k-mesh, bands at 47 k-points, spin-polarised): 67 s on 16 vCPUs (Intel Xeon).", "The learned potential PET-OMat, relaxations of the shaken end members, with the choice of their supercell (116 atoms): 41 s on 4 vCPUs (AMD EPYC).", "icet and the learned potential PET-OMat, search for a special quasirandom structure, and its relaxation to start DFT from (116 atoms): 43 s on 4 vCPUs (AMD EPYC).", "Together these used 45 vCPU-hours and 8.6 min of an H100.", "Its runs, timed or not, include those on its pure end members."]}}